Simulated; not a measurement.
{"formula": "FeF2", "space_group": "P4_2/mnm", "property": "relaxed structure and ground state", "method": {"name": "PBE0", "program": "dft", "in_general": "The crystal is relaxed with density functional theory in a plane-wave PAW code, using PBE0, a hybrid functional with a quarter of exact exchange, with spin. DFT starts from a learned potential's guess (PET-MAD or PET-OMat) where that lies near the starting structure, and from the starting structure too where the guess goes far. A few collinear magnetic orders are tried wherever a moment survives, and the relaxation keeps the starting symmetry unless such an order lowers it. All this is at 0 K, for perfectly ordered crystals, without zero-point energy, spin–orbit coupling, a Hubbard U or long-range dispersion forces. Here r²SCAN relaxes each crystal first and searches its magnetic orders. PBE0 then relaxes it again on a coarser k-mesh, and its energy is corrected to the usual mesh by the change that r²SCAN shows between the two. In HSE06, where we tested it, that leaves an error of about 2 meV per atom in an insulator, and up to 20 in a metal. Where both functionals give a crystal no moments and a gap of over 0.15 eV, and r²SCAN shows that the coarser mesh displaces its structure, that is corrected in the same way."}, "structure": {"cell": {"a": 4.72, "c": 3.31}, "sites": [["Fe", "2a", 0, 0, 0], ["F", "4f", 0.2995, 0.2995, 0]], "relaxed_in": "PBE0", "starting_structure": "a measured one from the Crystallography Open Database", "before_relaxation": {"space_group": "P4_2/mnm", "cell": {"a": 4.695, "c": 3.31}, "sites": [["Fe", "2a", 0, 0, 0], ["F", "4f", 0.301, 0.301, 0]]}}, "values": {"volume_Å3_per_atom": 12.29, "density_g_per_cm3": 4.23, "formation_energy_eV_per_atom": -2.614, "band_gap_eV": 4.37, "least_direct_gap_eV": 4.59, "magnetic_order": "antiferromagnetic", "net_spin_moment_μB_per_formula_unit": 0.0, "largest_atomic_spin_moment_μB": 3.45}, "measured": ["Measured at an unlisted temperature: a = 4.695 Å and c = 3.310 Å (Baur and Khan, Acta Crystallographica B, 1971; COD 9007536). The relaxed volume is 1.1% larger. In the measured cell, the relaxed fractional coordinates put every atom within 0.01 Å of its measured place."], "notes_on_the_results": {"notes": ["Relaxed FeF₂: space group P4_2/mnm, 6 atoms in the primitive cell, 12.29 Å³ per atom, 4.23 g/cm³", "Neighbours: Fe has 6 F (2 at 2.00 and 4 at 2.13 Å) [FeF₆ octahedron, angles 78 to 102°]. F has 3 Fe (1 at 2.00 and 2 at 2.13 Å). The shortest Fe–Fe distance is 3.31 Å.", "Formation energy: −2.614 eV per atom, from ferromagnetic bcc Fe (space group Im-3m) and F₂ molecules.", "Magnetism: antiferromagnetic, with no net moment. Spins are parallel out to 3.31 Å, and opposed in all of the Fe–Fe pairs at 3.73 Å and in none at 4.72 Å. The spins form alternating (100) layers, 2.4 Å apart. The moments within atomic spheres, whose radii are about 0.4 of each atom's shortest bond and so grow with it, are Fe ±3.45 μB. r²SCAN searched the magnetic orders from nine collinear starts, and its best with opposed spins was then relaxed in PBE0, as were parallel spins. In PBE0 it lies 20 meV per Fe below them. In r²SCAN itself, the best order with opposed spins lies 34 meV per Fe below parallel spins.", "r²SCAN had relaxed the crystal to 12.01 Å³ per atom.", "Band gap (PBE0): 4.37 eV, indirect, from A to Γ. The least direct gap is 4.59 eV, at Γ. On this structure r²SCAN's gap is 1.23 eV, and direct, at A."]}, "run_times": {"this_calculation": ["r²SCAN single point, 20 runs: from 1 s (6 atoms, 72 k-points, light settings) to 72 s (24 atoms, 32 k-points, spin-polarised, light settings) on 4 vCPUs, summing to 4.3 min.", "r²SCAN relaxation (6 atoms, 175 k-points, spin-polarised, 6 steps): 20 s on 4 vCPUs (Intel Xeon).", "r²SCAN relaxation (6 atoms, 504 k-points, spin-polarised, 6 steps): 23 s on 16 vCPUs (Intel Xeon).", "PBE0 single point, 4 runs (6 atoms, 64 k-points, spin-polarised): 13 to 47 s each on 16 vCPUs, summing to 94 s.", "PBEsol+U single point, 4 runs (6 atoms, 54 k-points, spin-polarised): 2 to 4 s each on 4 vCPUs, summing to 11 s.", "PBEsol+U search for the lowest filling of the orbitals, 2 runs (6 atoms, 54 k-points, spin-polarised, light settings): 5 to 7 s each on 4 vCPUs (AMD EPYC).", "PBE0 relaxation, 2 runs (6 atoms, 64 k-points, spin-polarised, 6 steps): 69 to 79 s each on 16 vCPUs.", "r²SCAN single point with band energies, 2 runs (6 atoms, 504 k-points, spin-polarised): 22 s (bands at 143 k-points) and 28 s (bands at 18 k-points) on 4 vCPUs.", "PBE0 single point with band energies (6 atoms, 108 k-points, bands at 1 k-point, spin-polarised): 17 s on 16 vCPUs (AMD EPYC).", "Together these used 99 vCPU-minutes."]}}